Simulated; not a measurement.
{"formula": "AuIn2", "space_group": "P2_1/m", "property": "surface energy and work function", "of": {"face": "(1 0 0)", "termination": "In, with In at 1.31 Å, Au at 2.17 Å, Au at 2.25 Å, In at 3.05 Å, In at 3.76 Å, In at 4.39 Å, In at 5.09 Å and Au at 5.89 Å beneath it as cut"}, "method": {"name": "r²SCAN on a slab", "program": "dft", "known_error": "In our r²SCAN tests, work functions were 0.2 eV too low on average and up to 0.7 (37 faces of 16 crystals), and five elements' mean surface energies within 21% of measurement; compounds' are untested."}, "notes": ["The surface stress is rough: in our test on one face of a metal, it went from 0.8 to 1.9 N/m with the mesh and the thickness.", "The cut isn't flat, but goes round some atoms.", "The cut breaks 27.9 In–In (3.10 to 3.54 Å) and 22.3 Au–In (2.96 to 3.20 Å) bonds per nm², for the two new faces together.", "The slab is bare and stoichiometric. A learned potential (PET-OMat) chose its cut and starting positions, from which r²SCAN relaxed it. A reconstruction may have been missed, and no other thickness was tried.", "The values leave out spin–orbit coupling."], "caution": "Some of these results are doubtful; see the notes after them.", "structure": {"cell": {"a": 7.524, "b": 4.174, "c": 8.59, "beta": 90.62}, "sites": [["Au", "2e", 0.2532, 0.25, 0.3656], ["Au", "2e", 0.758, 0.25, 0.1319], ["In", "2e", 0.3669, 0.25, 0.0629], ["In", "2e", 0.4586, 0.25, 0.662], ["In", "2e", 0.8645, 0.25, 0.4382], ["In", "2e", 0.9577, 0.25, 0.8385]], "relaxed_in": "r²SCAN", "starting_structure": "a calculated one from the Materials Cloud three-dimensional crystals database, as copied in the data set Massive Atomic Diversity", "slab": {"atoms": 24, "thickness_A": 15.0, "surface_cell": {"a": 4.17, "b": 8.59, "gamma": 90.0}}}, "values": {"surface_energy_J_per_m2": 0.44, "work_function_eV": 3.95, "tensile_surface_stress_averaged_over_directions_N_per_m": -0.1, "outer_atoms_move_out_from_slab_middle_A": {"In": -0.56}}, "ground_state": {"method": "r²SCAN", "program": "dft", "energy_above_hull_meV_per_atom": 114, "magnetic_order": "none"}, "notes_on_the_results": {"notes": ["Relaxing moves In atoms by up to 1.1 Å, so the values are of a face that has rearranged, and may no longer end as it was cut.", "Another cut of this face gives 0.5 J/m².", "The remaining notes are on the crystal's structure and ground state.", "The crystal lies 114 meV per atom above another structure of this formula, a measured one (COD 9009001) in space group Fm-3m."]}, "run_times": {"this_property": ["The learned potential PET-OMat, first guess at the structure, which DFT may not use (12 atoms): 7 s on 4 vCPUs (Intel Xeon).", "The learned potential PET-OMat, screening and relaxations of candidate slabs, 3 runs (at most 112 atoms): from 47 s (1 face) to 5.2 min (15 faces) on 16 vCPUs (Intel Xeon), summing to 6.9 min.", "r²SCAN relaxation in a fixed cell, 5 runs (cell with vacuum): from 50 s (24 atoms, 45 k-points, 5 steps) to 3.2 min (48 atoms, 27 k-points, 4 steps) on 16 vCPUs (Intel Xeon), summing to 9.1 min.", "r²SCAN single point, 9 runs: from 29 s (12 atoms, 832 k-points) to 3.2 min (48 atoms, 52 k-points, cell with vacuum) on 16 vCPUs (Intel Xeon), summing to 13 min.", "Together these used 7.7 vCPU-hours.", "These runs were for 5 cuts of its faces together."]}}